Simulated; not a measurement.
{"material": "amorphous SiO₂/largely crystalline HfO₂ with an oxide layer of 75% Ga and 25% Nb", "family": "dipole layers between amorphous silica and largely crystalline hafnia", "design": {"dopant": "Nb", "codopant": "Ga", "share": 75}, "added_cations_1e14_per_cm2": {"Ga": 5.44, "Nb": 1.81}, "method": "Learned potentials made this structure. NEP89 quenched the two films, and PET-MAD relaxed them, and then, with every mass set to 25 u, melted the middle of the stack at 5000 K, held it at 3200 K for 4.5 ps, cooled it to 1400 K in 9 ps and then to 100 K, and relaxed it. r²SCAN at 500 eV (PAW, Γ point, dipole correction) then relaxed it for up to 12 steps, towards 0.12 eV/Å. Atoms tagged 0 stayed where the potentials put them, and those tagged 2 moved as one body. The undoped stacks' and crystalline oxides' values were calculated beforehand in the DFT code, with the same PAW files. A threshold shift is the vacuum step of a blank, which is the same stack with a layer of HfO₂, less this stack's.", "check_against_measurements": "This method missed its check: for six elements, differences between mean shifts were 0.32 V off, where 0.25 was allowed and predicting no change gives 0.44. That supports a large change's direction, and not its size. The other quantities are unchecked. No measured shift was compared for Ga. No measured shift was compared for Nb.", "limits": "There is no silicon channel, gate metal or fixed charge, and the layer was put at the interface by hand. The potentials have no explicit long-range electrostatics. PET-MAD's energies favour large dipoles more than r²SCAN's do, so it probably exaggerates differences between layers. The slab's free faces can set its gap. The melt's height is fixed by an assumed volume for each oxide, which the added thickness mostly repeats.", "note": "This is one small glass. Its step scatters from glass to glass by 0.6 to 1.2 V, depending on the layer, so only the mean of many is a prediction. A state's shares are as the DFT code divides it among the atoms, and another division would give other shares.", "zero_of_the_shifts": "The blank only adds HfO₂ to HfO₂, which should shift nothing, yet its vacuum step lies 0.26 ± 0.05 V from that of the stack with no layer, for an unknown cause. So the zero of these shifts is unsure by about that much, and those from the blank were mostly more negative than the measured ones.", "threshold_shift_of_all_cells_V": {"mean": 0.107, "standard_error": 0.062, "cells": 126, "mean_from_the_stack_with_no_layer": 0.369}, "r2SCAN": {"vacuum_step_hafnia_less_silica_eV": -1.905, "slab_gap_eV": 3.995, "highest_filled_state_shares": {"O": 0.95, "Si": 0.0, "Hf": 0.02, "Ga": 0.01, "Nb": 0.01}, "lowest_empty_state_shares": {"O": 0.44, "Si": 0.01, "Hf": 0.15, "Ga": 0.08, "Nb": 0.33}, "threshold_shift_V": 0.38, "largest_force_left_eV_per_angstrom": 0.111, "dopants": {"Ga": {"effective_coordination_number": 3.94, "oxygen_bond_angstrom": 1.868, "share_of_its_oxygens_on_Si": 0.32, "share_of_its_oxygens_on_Hf": 0.68}, "Nb": {"effective_coordination_number": 4.3, "oxygen_bond_angstrom": 1.894, "share_of_its_oxygens_on_Si": 0.0, "share_of_its_oxygens_on_Hf": 0.56}}, "Si_O_Si_bridges": 44, "oxygens_on_one_Si": 8, "O_O_bonds": 0}, "structure_from_the_learned_potentials": {"cell_angstrom": [10.5, 10.5, 29.0], "elements": "O Si Si O O O Si O O O O Si O Si Si O Si Si O O O Si Si O O O O O O O O O Si O O O Si Si O O O Si O O O O Si O Si O Si O O O O Si O O Si Si O O Si Si O O Si O Si O O O Hf O O Hf O O Hf O O O Hf Hf Hf O O Hf O O Hf O O Hf O O O Hf O O O O O O Hf Hf O O O O O O O O O O O Hf Hf O O O O O O Hf Hf O O Hf O O Hf Hf Hf O O O O Hf O Hf Hf Hf O Ga Ga O Ga O Ga O O O O O O Ga O O O Nb Nb O Ga O", "tags": "1101111001111010111110111011011110010100000000110000011001111100100100001221221122211221221112221111111221112112122212211121221222112222211112211111111111111111111111", "positions_angstrom": [[1.456, 2.605, 9.882], [1.85, 8.227, 9.46], [0.545, 3.571, 8.926], [0.126, 2.369, 12.201], [10.417, 4.546, 10.041], [8.002, 2.45, 11.825], [1.781, 4.445, 16.789], [4.433, 6.752, 5.339], [5.133, 9.379, 5.835], [9.419, 8.684, 12.538], [4.85, 5.49, 9.572], [9.657, 5.678, 10.872], [8.984, 0.609, 13.368], [8.955, 9.348, 6.976], [5.538, 0.138, 12.408], [5.259, 4.156, 5.395], [0.27, 8.124, 11.832], [8.355, 9.612, 13.348], [6.298, 3.282, 16.326], [5.477, 0.636, 10.818], [8.605, 5.015, 11.889], [8.358, 6.497, 8.23], [2.731, 9.794, 11.652], [6.183, 4.203, 12.423], [2.569, 3.17, 12.444], [4.256, 7.725, 7.777], [8.882, 6.583, 9.76], [0.155, 6.511, 11.841], [6.817, 6.023, 8.153], [1.505, 4.138, 15.222], [8.301, 9.077, 14.939], [6.875, 9.697, 12.679], [6.242, 0.365, 9.415], [9.848, 2.943, 7.952], [9.446, 10.3, 8.19], [4.136, 9.762, 12.466], [4.066, 5.213, 5.773], [1.603, 2.286, 11.513], [5.896, 3.523, 7.806], [5.955, 1.586, 5.88], [10.474, 4.151, 5.663], [6.244, 3.152, 6.26], [1.408, 8.662, 8.013], [2.59, 8.597, 5.772], [10.284, 9.016, 6.05], [8.441, 7.936, 7.55], [7.457, 3.936, 11.534], [9.465, 0.54, 10.754], [6.064, 0.06, 6.494], [7.864, 3.404, 6.073], [1.165, 8.214, 6.48], [2.559, 4.74, 5.326], [1.379, 4.453, 7.829], [7.486, 1.43, 9.138], [2.104, 0.753, 11.589], [1.242, 4.994, 6.277], [0.971, 6.608, 6.309], [2.52, 6.73, 9.398], [9.281, 1.519, 12.052], [8.569, 0.225, 9.456], [7.334, 9.633, 9.682], [7.1, 4.106, 9.972], [9.262, 3.897, 6.738], [3.867, 6.323, 8.566], [2.937, 9.216, 10.149], [5.434, 0.229, 7.994], [4.122, 8.143, 6.178], [0.435, 8.421, 10.246], [6.134, 4.733, 8.867], [9.126, 5.378, 7.379], [7.634, 10.082, 6.337], [3.843, 5.244, 7.372], [1.71, 9.77, 16.358], [5.389, 7.658, 21.858], [5.388, 10.381, 21.664], [8.022, 7.064, 15.886], [8.888, 7.657, 21.856], [7.14, 5.171, 23.619], [8.765, 10.087, 19.518], [4.385, 4.497, 14.367], [8.891, 10.38, 21.664], [0.138, 2.73, 23.669], [8.888, 3.878, 23.246], [8.694, 5.175, 19.395], [5.06, 5.16, 16.17], [3.638, 5.172, 23.619], [8.887, 2.406, 21.856], [3.335, 2.092, 17.755], [3.638, 7.98, 23.671], [7.138, 2.73, 23.674], [7.234, 2.41, 18.024], [0.034, 1.061, 19.925], [9.141, 3.399, 18.445], [8.89, 9.127, 23.248], [0.139, 7.979, 23.67], [0.139, 10.422, 23.621], [4.612, 7.014, 12.862], [0.09, 7.552, 18.23], [4.003, 6.872, 15.873], [1.052, 5.856, 17.077], [6.499, 8.097, 17.064], [9.405, 6.244, 14.85], [1.979, 6.598, 14.082], [0.138, 5.172, 23.619], [1.889, 3.877, 23.245], [5.83, 7.5, 18.966], [5.154, 8.966, 14.825], [7.274, 1.146, 19.906], [7.138, 10.42, 23.621], [1.85, 8.703, 18.217], [6.996, 9.116, 19.7], [8.89, 5.131, 21.661], [3.494, 0.664, 19.958], [1.889, 10.38, 21.664], [5.389, 5.132, 21.663], [5.389, 2.406, 21.858], [5.679, 5.681, 17.994], [5.389, 3.878, 23.246], [7.138, 6.542, 22.145], [1.62, 0.843, 17.972], [4.728, 9.137, 18.513], [3.72, 3.256, 19.376], [1.889, 2.406, 21.856], [8.752, 6.306, 17.669], [3.639, 2.73, 23.672], [3.638, 1.291, 22.147], [4.989, 4.653, 19.674], [7.139, 7.979, 23.673], [1.888, 5.131, 21.663], [1.889, 9.127, 23.247], [10.36, 6.236, 19.808], [5.346, 1.561, 18.213], [0.138, 6.542, 22.145], [5.39, 9.128, 23.248], [0.137, 1.291, 22.146], [1.888, 7.658, 21.854], [3.638, 10.421, 23.622], [8.836, 0.973, 17.742], [7.168, 6.396, 20.066], [1.658, 10.145, 19.614], [1.356, 3.194, 17.738], [7.138, 1.292, 22.147], [3.638, 6.542, 22.145], [5.437, 0.11, 19.623], [5.528, 1.366, 13.447], [5.495, 1.952, 15.167], [10.468, 2.068, 18.279], [6.513, 0.577, 16.115], [5.541, 5.556, 13.321], [3.393, 4.348, 17.082], [2.882, 3.42, 14.21], [10.454, 8.957, 19.85], [0.194, 0.391, 15.791], [6.557, 6.032, 14.975], [1.677, 8.752, 12.394], [4.202, 6.526, 19.919], [6.852, 3.83, 19.362], [9.157, 10.146, 16.295], [2.572, 9.249, 14.706], [0.423, 8.137, 16.183], [9.068, 8.949, 17.744], [3.486, 7.676, 14.251], [5.356, 9.611, 16.452], [3.67, 2.248, 15.565], [0.626, 6.489, 15.255], [3.688, 0.034, 16.746]]}, "structure_after_r2SCAN": {"cell_angstrom": [10.5, 10.5, 29.0], "elements": "O Si Si O O O Si O O O O Si O Si Si O Si Si O O O Si Si O O O O O O O O O Si O O O Si Si O O O Si O O O O Si O Si O Si O O O O Si O O Si Si O O Si Si O O Si O Si O O O Hf O O Hf O O Hf O O O Hf Hf Hf O O Hf O O Hf O O Hf O O O Hf O O O O O O Hf Hf O O O O O O O O O O O Hf Hf O O O O O O Hf Hf O O Hf O O Hf Hf Hf O O O O Hf O Hf Hf Hf O Ga Ga O Ga O Ga O O O O O O Ga O O O Nb Nb O Ga O", "tags": "1101111001111010111110111011011110010100000000110000011001111100100100001221221122211221221112221111111221112112122212211121221222112222211112211111111111111111111111", "positions_angstrom": [[1.409, 2.562, 9.868], [1.809, 8.187, 9.454], [0.545, 3.571, 8.926], [0.029, 2.336, 12.209], [10.407, 4.525, 10.052], [7.908, 2.419, 11.848], [1.506, 4.359, 16.739], [4.433, 6.752, 5.339], [5.133, 9.379, 5.835], [9.289, 8.614, 12.476], [4.853, 5.499, 9.574], [9.606, 5.63, 10.876], [8.852, 0.527, 13.322], [8.955, 9.348, 6.976], [5.425, 0.089, 12.361], [5.259, 4.156, 5.395], [0.169, 8.082, 11.794], [8.214, 9.538, 13.274], [6.023, 3.201, 16.285], [5.406, 0.595, 10.783], [8.557, 4.968, 11.894], [8.358, 6.497, 8.23], [2.62, 9.764, 11.645], [6.104, 4.194, 12.42], [2.455, 3.149, 12.393], [4.256, 7.725, 7.777], [8.851, 6.556, 9.772], [0.09, 6.476, 11.845], [6.817, 6.023, 8.153], [1.252, 4.078, 15.162], [8.08, 8.987, 14.851], [6.737, 9.615, 12.612], [6.221, 0.345, 9.411], [9.848, 2.943, 7.952], [9.446, 10.3, 8.19], [4.017, 9.751, 12.452], [4.066, 5.213, 5.773], [1.494, 2.243, 11.487], [5.896, 3.523, 7.806], [5.955, 1.586, 5.88], [10.474, 4.151, 5.663], [6.244, 3.152, 6.26], [1.408, 8.662, 8.013], [2.59, 8.597, 5.772], [10.284, 9.016, 6.05], [8.441, 7.936, 7.55], [7.391, 3.913, 11.547], [9.421, 0.518, 10.752], [6.064, 0.06, 6.494], [7.864, 3.404, 6.073], [1.165, 8.214, 6.48], [2.559, 4.74, 5.326], [1.379, 4.453, 7.829], [7.46, 1.419, 9.155], [1.973, 0.709, 11.596], [1.242, 4.994, 6.277], [0.971, 6.608, 6.309], [2.505, 6.706, 9.384], [9.186, 1.484, 12.047], [8.545, 0.212, 9.441], [7.315, 9.617, 9.666], [7.073, 4.088, 9.982], [9.262, 3.897, 6.738], [3.867, 6.323, 8.566], [2.866, 9.19, 10.156], [5.434, 0.229, 7.994], [4.122, 8.143, 6.178], [0.374, 8.36, 10.212], [6.134, 4.733, 8.867], [9.126, 5.378, 7.379], [7.634, 10.082, 6.337], [3.843, 5.244, 7.372], [1.391, 9.658, 16.293], [5.012, 7.532, 21.779], [5.011, 10.256, 21.586], [7.768, 7.007, 15.822], [8.511, 7.532, 21.778], [6.763, 5.046, 23.54], [8.429, 9.977, 19.445], [4.145, 4.467, 14.275], [8.514, 10.255, 21.586], [-0.239, 2.605, 23.59], [8.512, 3.753, 23.167], [8.341, 5.086, 19.319], [4.797, 5.075, 16.093], [3.261, 5.046, 23.541], [8.51, 2.281, 21.778], [3.033, 1.983, 17.652], [3.261, 7.854, 23.592], [6.761, 2.604, 23.596], [6.92, 2.302, 17.971], [-0.309, 0.964, 19.854], [8.825, 3.299, 18.416], [8.513, 9.002, 23.169], [-0.238, 7.854, 23.592], [-0.238, 10.297, 23.543], [4.369, 6.964, 12.818], [-0.216, 7.446, 18.176], [3.735, 6.798, 15.844], [0.764, 5.755, 17.048], [6.198, 8.022, 16.992], [9.118, 6.118, 14.808], [1.719, 6.509, 14.061], [-0.24, 5.047, 23.541], [1.512, 3.752, 23.167], [5.488, 7.4, 18.868], [4.882, 8.902, 14.769], [6.928, 1.036, 19.838], [6.761, 10.295, 23.543], [1.525, 8.609, 18.157], [6.658, 9.013, 19.605], [8.513, 5.006, 21.583], [3.149, 0.551, 19.892], [1.512, 10.255, 21.586], [5.012, 5.006, 21.584], [5.012, 2.281, 21.78], [5.385, 5.586, 17.917], [5.012, 3.753, 23.167], [6.761, 6.417, 22.067], [1.293, 0.751, 17.898], [4.378, 9.033, 18.433], [3.429, 3.122, 19.288], [1.512, 2.281, 21.778], [8.436, 6.219, 17.615], [3.262, 2.605, 23.593], [3.261, 1.166, 22.069], [4.653, 4.561, 19.582], [6.762, 7.854, 23.594], [1.511, 5.006, 21.584], [1.512, 9.002, 23.168], [10.005, 6.137, 19.757], [5.03, 1.422, 18.124], [-0.239, 6.416, 22.066], [5.012, 9.003, 23.169], [-0.24, 1.166, 22.068], [1.511, 7.533, 21.776], [3.262, 10.296, 23.544], [8.53, 0.893, 17.684], [6.794, 6.282, 19.993], [1.324, 10.053, 19.538], [1.05, 3.1, 17.656], [6.761, 1.167, 22.069], [3.261, 6.417, 22.066], [5.089, -0.002, 19.547], [5.429, 1.316, 13.398], [5.285, 1.878, 15.103], [10.159, 1.99, 18.22], [6.274, 0.481, 16.066], [5.321, 5.514, 13.247], [3.117, 4.249, 17.02], [2.654, 3.383, 14.164], [10.116, 8.861, 19.785], [-0.115, 0.281, 15.726], [6.297, 5.972, 14.936], [1.57, 8.711, 12.372], [3.84, 6.416, 19.826], [6.512, 3.728, 19.282], [8.823, 10.096, 16.239], [2.316, 9.152, 14.681], [0.123, 8.009, 16.119], [8.76, 8.862, 17.659], [3.225, 7.579, 14.211], [5.058, 9.544, 16.394], [3.46, 2.187, 15.48], [0.341, 6.353, 15.196], [3.372, -0.04, 16.674]]}, "run_times": ["melt and quench of 2 cells with the learned potential PET-MAD, 64 runs (166 atoms): 2,062 to 4,913 s each on 4 vCPUs (AMD EPYC, Intel Xeon).", "r²SCAN relaxation, 128 runs (166 atoms): 105 to 1,262 s each on 16 vCPUs (AMD EPYC, Intel Xeon).", "HSE06 single point, 4 runs (166 atoms): 441 to 734 s each on 16 vCPUs (AMD EPYC)."]}